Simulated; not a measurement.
{"formula": "Th3N4", "space_group": "R-3m", "property": "relaxed structure and ground state", "method": {"name": "B3LYP", "program": "dft", "in_general": "The crystal is relaxed with density functional theory in a plane-wave PAW code, using B3LYP, a hybrid functional that was fitted to molecules, with a fifth of exact exchange, with spin. DFT starts from a learned potential's guess (PET-MAD or PET-OMat) where that lies near the starting structure, and from the starting structure too where the guess goes far. A few collinear magnetic orders are tried wherever a moment survives, and the relaxation keeps the starting symmetry unless such an order lowers it. All this is at 0 K, for perfectly ordered crystals, without zero-point energy, spin–orbit coupling, a Hubbard U or long-range dispersion forces. Here r²SCAN relaxes each crystal first and searches its magnetic orders. B3LYP then relaxes it again on a coarser k-mesh, and its energy is corrected to the usual mesh by the change that r²SCAN shows between the two. In HSE06, where we tested it, that leaves an error of about 2 meV per atom in an insulator, and up to 20 in a metal. Where both functionals give a crystal no moments and a gap of over 0.15 eV, and r²SCAN shows that the coarser mesh displaces its structure, that is corrected in the same way."}, "notes": ["Thorium has no stable isotope, so this crystal is radioactive."], "structure": {"cell": {"a": 3.887, "c": 28.026}, "sites": [["Th", "3a", 0, 0, 0], ["Th", "6c", 0, 0, 0.2214], ["N", "6c", 0, 0, 0.1326], ["N", "6c", 0, 0, 0.3769]], "relaxed_in": "B3LYP", "starting_structure": "a measured one from the Crystallography Open Database", "before_relaxation": {"space_group": "R-3m", "cell": {"a": 3.875, "c": 27.39}, "sites": [["Th", "3a", 0, 0, 0], ["Th", "6c", 0, 0, 0.2221], ["N", "6c", 0, 0, 0.132], ["N", "6c", 0, 0, 0.3766]]}}, "values": {"volume_Å3_per_atom": 17.46, "density_g_per_cm3": 10.22, "formation_energy_eV_per_atom": -1.79, "band_gap_eV": 2.99, "least_direct_gap_eV": 3.41, "magnetic_order": "none"}, "measured": ["Measured at an unlisted temperature: a = 3.875 Å and c = 27.390 Å (Bowman and Arnold, Acta Crystallographica B 27, 243, 1971; COD 2107066). The relaxed volume is 3.0% larger. In the measured cell, the relaxed fractional coordinates put every atom within 0.02 Å of its measured place."], "notes_on_the_results": {"notes": ["Relaxed Th₃N₄: space group R-3m, 7 atoms in the primitive cell, 17.46 Å³ per atom, 10.22 g/cm³", "Neighbours: Th1 has 6 N at 2.55 Å and 12 Th (6 at 3.86 and 6 at 3.89 Å) [ThN₆ octahedron, angles 81 to 99°]. Th2 has 7 N (3 at 2.32, 1 at 2.49 and 3 at 2.95 Å) and 12 Th (3 at 3.80, 3 at 3.86 and 6 at 3.89 Å). N1 has 4 Th (3 at 2.32 and 1 at 2.49 Å). N2 has 6 Th (3 at 2.55 and 3 at 2.95 Å).", "Formation energy: −1.790 eV per atom, from fcc Th (space group Fm-3m) and N₂ molecules.", "Magnetism: no moments.", "r²SCAN had relaxed the crystal to 17.00 Å³ per atom.", "Band gap (B3LYP): 2.99 eV, indirect, from a point near k = (0.31, 0.35, 0.81) to the zone-boundary point k = (0, 0.5, 1). The least direct gap is 3.41 eV, at a point near k = (0.3, 0.35, 1). On this structure r²SCAN's gap is 1.86 eV, and its least direct gap is 2.22 eV. Here k is in the reciprocal axes of the conventional cell."]}, "run_times": {"this_calculation": ["r²SCAN single point, 4 runs (7 atoms): from 6 s (49 k-points) to 11 s (432 k-points) on 4 vCPUs, summing to 32 s.", "r²SCAN relaxation (7 atoms, 100 k-points, 7 steps): 10 s on 4 vCPUs (AMD EPYC).", "B3LYP relaxation (7 atoms, 49 k-points, 7 steps): 37 s on 16 vCPUs (Intel Xeon).", "r²SCAN single point with band energies, 3 runs (7 atoms, 100 k-points): from 8 s (bands at 50 k-points) to 11 s (bands at 57 k-points) on 4 vCPUs (AMD EPYC), summing to 28 s.", "B3LYP single point with band energies (7 atoms, 100 k-points, bands at 3 k-points): 20 s on 16 vCPUs (Intel Xeon).", "Together these used 20 vCPU-minutes."]}}